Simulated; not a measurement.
{"formula": "LaInOSe2", "space_group": "P4/nmm", "property": "Seebeck coefficient against doping and temperature", "of": {"carriers": "holes"}, "method": {"name": "Boltzmann equation at a constant relaxation time, on r²SCAN's bands with spin–orbit coupling", "program": "The DFT code and BoltzTraP2 26.3.1", "known_error": "In our only tests with gaps over 1 eV in r²SCAN, on three oxides and TiCoSb, whose gaps reach 2.2 eV, it fell short of all 14 measured coefficients, typically by a third. Our checks add no k-points between the lines that a note describes, so a value can occasionally be off by several times what they show, above all where many bands cross near an edge, as in a supercell."}, "notes": ["Each mass is that of one parabolic band with as many holes and the same conductivity or Seebeck coefficient. Those are of the holes alone, and count the undoped crystal's own among them.", "While one sign of carrier conducts, the coefficient depends on how the relaxation time changes with energy, and not on its length. The second set of values has scattering in proportion to the density of states, which in doped crystals missed measurements by more, nearly always falling short, and sometimes had the wrong sign.", "Doping only moves the Fermi level in the static crystal's bands, which is crude at 10²¹ per cm³. Phonon drag and polarons are left out, and whether the crystal can be so doped or so heated isn't calculated.", "The remaining notes are on the crystal's structure and ground state.", "The gap in r²SCAN is typically 20 to 30% too narrow, by our tests."], "caution": "Some of these results are doubtful; see the notes after them.", "structure": {"origin_choice": 2, "cell": {"a": 4.134, "c": 13.49}, "sites": [["La", "2c", 0.25, 0.25, 0.0901], ["In", "2c", 0.25, 0.25, 0.6085], ["O", "2a", 0.75, 0.25, 0], ["Se", "2c", 0.25, 0.25, 0.4129], ["Se", "2c", 0.25, 0.25, 0.7944]], "relaxed_in": "r²SCAN", "starting_structure": "a calculated one, made by putting other elements into a structure from the Materials Project or the Crystallography Open Database and relaxing it with the learned potential PET-OMat"}, "values": {"net_doping_per_cm3": [1e+18, 1e+19, 1e+20, 1e+21], "seebeck_coefficient_microvolt_per_K": {"300 K": [474, 281, 115, 56], "600 K": [586, 390, 208, 100], "900 K": [579, 468, 280, 137]}, "seebeck_coefficient_with_scattering_by_density_of_states_microvolt_per_K": {"300 K": [406, 214, 65, 12], "600 K": [510, 314, 134, 34], "900 K": [498, 378, 190, 56]}, "seebeck_coefficient_by_axis_microvolt_per_K": {"a": {"300 K": [478, 284, 117, 55], "600 K": [588, 391, 208, 99], "900 K": [581, 468, 280, 136]}, "c": {"300 K": [405, 207, 14, 135], "600 K": [509, 313, 149, 170], "900 K": [506, 459, 296, 213]}}, "conductivity_over_relaxation_time_1e18_per_ohm_m_s": {"300 K": [0.03, 0.29, 2.3, 15], "600 K": [0.021, 0.21, 1.9, 15], "900 K": [0.02, 0.18, 1.7, 14]}, "conductivity_over_relaxation_time_by_axis_1e18_per_ohm_m_s": {"a": {"300 K": [0.043, 0.42, 3.4, 22], "600 K": [0.031, 0.31, 2.8, 22], "900 K": [0.029, 0.26, 2.5, 21]}, "c": {"300 K": [0.0041, 0.037, 0.14, 0.69], "600 K": [0.0016, 0.015, 0.097, 0.78], "900 K": [0.0012, 0.01, 0.088, 0.88]}}, "undoped_seebeck_coefficient_microvolt_per_K": {"600 K": -78, "900 K": -101}, "undoped_seebeck_coefficient_with_scattering_by_density_of_states_microvolt_per_K": {"600 K": -33, "900 K": -100}, "undoped_seebeck_coefficient_by_axis_microvolt_per_K": {"a": {"600 K": -69, "900 K": -95}, "c": {"600 K": -339, "900 K": -328}}, "undoped_conductivity_over_relaxation_time_1e18_per_ohm_m_s": {"600 K": 0.00016, "900 K": 0.0087}, "undoped_conductivity_over_relaxation_time_by_axis_1e18_per_ohm_m_s": {"a": {"600 K": 0.00024, "900 K": 0.013}, "c": {"600 K": 1.6e-05, "900 K": 0.00075}}, "undoped_carriers_of_each_sign_per_cm3": {"600 K": 3600000000000000.0, "900 K": 2.2e+17}, "fermi_level_below_the_valence_band_top_eV": {"300 K": [-0.08, -0.02, 0.07, 0.27], "600 K": [-0.23, -0.11, 0.03, 0.25], "900 K": [-0.4, -0.22, -0.03, 0.22]}, "conductivity_mass_in_electron_masses": {"300 K": [0.94, 0.98, 1.2, 1.9], "600 K": [1.3, 1.3, 1.5, 1.9], "900 K": [1.6, 1.6, 1.7, 2.0]}, "seebeck_mass_in_electron_masses": {"300 K": [0.86, 0.87, 0.92, 1.9], "600 K": [1.0, 1.0, 1.1, 1.8], "900 K": [1.3, 1.3, 1.3, 1.8]}, "highest_power_factor_over_relaxation_time_1e10_W_per_m_K2_s": {"300 K": 4.6, "600 K": 15, "900 K": 26}, "doping_at_that_power_factor_per_cm3": {"300 K": 1e+21, "600 K": 1e+21, "900 K": 1e+21}, "seebeck_coefficient_at_that_power_factor_microvolt_per_K": {"300 K": 56, "600 K": 100, "900 K": 137}, "with_a_coefficient_of_at_least_100_microvolt_per_K": {"highest_power_factor_over_relaxation_time_1e10_W_per_m_K2_s": {"300 K": 3.2}, "doping_at_that_power_factor_per_cm3": {"300 K": 5e+19}, "seebeck_coefficient_at_that_power_factor_microvolt_per_K": {"300 K": 156}}, "gap_of_these_bands_eV": 1.05}, "ground_state": {"method": "r²SCAN", "program": "dft", "energy_above_hull_meV_per_atom": 0, "magnetic_order": "none"}, "notes_on_the_results": {"notes": ["The undoped crystal's own electrons and holes change the coefficient by 10 μV/K or more up to 10¹⁸ per cm³ at 900 K, and the second set's often at heavier doping and lower temperature too. Those values hang on the gap, and on giving electrons and holes the same relaxation time. r²SCAN usually makes a gap too narrow. HSE06 gives these bands a gap of 1.59 eV.", "The bands have a gap of 1.05 eV, against a gap of 1.18 eV without spin–orbit coupling. r²SCAN puts empty f bands too low and filled ones too high, so these results would be unreliable if the narrow f bands of La lay near a band edge, which this calculation doesn't tell.", "The sums count the calculated bands' states within 1.2 eV of the band edges, with BoltzTraP2's limit on the Fermi function's argument (fd._FD_XMAX) set to 60. For the second set, our script finds the mean squared velocity at each energy in bins of 0.005 meV, on up to eight randomly shifted k-meshes.", "BoltzTraP2 interpolated the bands from 156 k-points that symmetry leaves distinct, and misses further points near the edges by about 2 meV. The crystal's lattice planes lie up to 13.5 Å apart, so each k-point near a band edge was put on a line of 12 across the zone, at right angles to those planes. As a check, the sums were repeated with lines of half as many, and with a Fourier series that is smoother from one line to the next, each time with other random shifts. That changes the given tables of Seebeck coefficients and conductivities by 2% or less, with a coefficient's size taken as at least 86 μV/K and at most 500.", "The undoped values hang on the gap, and the coefficient above all on the assumption that electrons and holes have the same relaxation time. At 600 K they hold only for a perfect crystal, since a real one's defects can outnumber so few carriers. At 300 K so few carriers cross the gap that they aren't given.", "The values without an axis are for grains of all orientations side by side. It can conduct under 5% as well along c as it does at best, so the coefficient there is of little use, and a few carriers of the other sign can set it.", "The highest power factor is sought among the dopings of 10¹⁷ to 10²¹ per cm³ that give the coefficient the carriers' own sign, and leave the Fermi level within 0.5 eV of the gap. At 300, 600 and 900 K it is still rising at one of those limits. At 300 K its coefficient is under 100 μV/K in size, so the carriers' own conduction of heat would leave a poor thermoelectric."]}, "run_times": {"this_property": ["r²SCAN+SOC single point with band energies, 2 runs (10 atoms, 36 k-points): 20 s (bands at 30 k-points) and 34 s (bands at 62 k-points) on 16 vCPUs (Intel Xeon).", "r²SCAN+SOC single point with band energies (10 atoms, 36 k-points, bands at 94 k-points): 3.1 min on 4 vCPUs (Intel Xeon).", "BoltzTraP2, band interpolation and Boltzmann transport, 3 runs (10 atoms, 7 bands): from 8 s (90 irreducible k-points) to 15 s (156 irreducible k-points) on 4 vCPUs (AMD EPYC), summing to 32 s.", "Together these used 29 vCPU-minutes."]}}